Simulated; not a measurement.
{"formula": "Rb3Eu(PO4)2", "space_group": "P-3m1", "property": "Bader charges", "method": {"name": "r²SCAN, with Bader's analysis of the density", "program": "our DFT code", "known_error": "In our tests on over 100 crystals, our DFT code's and VASP's mean charges of an element differed by 0.01 e in the median, and by about 0.3 e at most, in perchlorates, where our DFT code's match a calculation with all the electrons."}, "notes": ["A Bader charge is not an oxidation state: in a salt it's usually smaller, and in an alloy it also counts how the atoms share the space.", "Our own script averages the atoms' charges, and gives any maximum of the density on a bond between two like atoms of a non-metal or metalloid to those atoms.", "The remaining notes are on the crystal's structure and ground state.", "r²SCAN puts Eu's filled 4f levels too high, which narrows the gap of a compound of divalent Eu or closes it, and its volume can be 5% too small. It also binds trivalent Eu too weakly, by about 0.6 eV for each Eu atom beyond its usual error, in our test against measurement.", "Beside the open 4f shell of trivalent Ce, Eu or Yb, the gap in r²SCAN usually opens at the 4f levels, and was 4 to 8 times too narrow in our tests on five oxides.", "r²SCAN can choose the wrong magnetic order, or give one to a crystal that really has none."], "caution": "The crystal's structure or ground state is in some doubt; see the notes after the results.", "structure": {"cell": {"a": 5.796, "c": 8.001}, "sites": [["Rb", "1a", 0, 0, 0], ["Rb", "2d", "1/3", "2/3", 0.2614], ["Eu", "1b", 0, 0, 0.5], ["P", "2d", "1/3", "2/3", 0.7333], ["O", "2d", "1/3", "2/3", 0.9222], ["O", "6i", 0.188, 0.812, 0.6656]], "relaxed_in": "r²SCAN", "starting_structure": "a guess, made by putting other elements into another crystal's structure, and relaxing or resizing it with learned potentials"}, "values": {"mean_charges_e": {"Rb": 0.88, "Eu": 2.18, "P": 3.86, "O": -1.57}, "mean_basin_volumes_Å3": {"Rb": 25.3, "Eu": 15.3, "P": 2.8, "O": 17.0}}, "ground_state": {"method": "r²SCAN", "program": "our DFT code", "energy_above_hull_meV_per_atom": 0, "magnetic_order": "ferromagnetic", "kind_of_order_is_decided_in_this_method": false}, "notes_on_the_results": {"notes": ["The remaining notes are on the crystal's structure and ground state.", "Its Eu has a moment of about 6 μB, which marks it as trivalent, or nearly so. The real trivalent ion has no moment in its ground state, since its orbital moment, which is left out here, cancels its spin. r²SCAN also puts its one empty majority-spin 4f level at or just above the Fermi level, which closes any real gap or makes it far too narrow.", "The magnetic order is undecided, since the lowest states are too close to rank with confidence."]}, "run_times": {"this_property": ["Our DFT code, r²SCAN single point with Bader charges (14 atoms, 288 k-points, spin-polarised): 16 s on 16 vCPUs (AMD EPYC)."]}}